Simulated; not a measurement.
{"formula": "BiCuW2O8", "space_group": "P-1", "property": "point defect", "of": {"defect": "interstitial O"}, "method": {"name": "r²SCAN supercell at one k-point, searched from several starting structures in PBEsol, relaxed in VASP, given its energies by single points in our DFT code, corrected for its size, and set against HSE06's band edges", "program": "VASP 6.6.1 for the supercells' structures, with our DFT code for their energies, our DFT code for the band edges and the permittivity, and pydefect 0.10.1 for the correction", "known_error": "This sort of defect wasn't checked systematically, but donors' levels deeper than 0.1 eV were 0.4 eV from measured ones on average, and anion vacancies' 0.6 eV, and localised holes were up to 0.8 eV too deep; formation energies were 0.5 eV off for Schottky and Frenkel pairs, nearly all in halides, and a like calculation of neutral oxygen vacancies was 0.8 eV off. All those tests but the oxygen vacancies' had VASP's energies for the supercells, and not our DFT code's. The cells weren't relaxed again in our DFT code, which would usually change the energies only slightly. A capture's relaxation and emission peak are more sensitive to that."}, "notes": ["Charges from 0 to −2 were calculated, in a supercell of 60 atoms whose images lie 9.5 Å apart. There, at one mean-value k-point, away from Γ, VASP relaxed nine defect structures with PBEsol, and then, with r²SCAN, the best at each charge that the defect held. A relaxation stops, often at its first step in the second functional, once it is predicted to gain under 4 meV more in the first or 8 meV in the second, and that gain is counted. One that runs out of steps may have up to 50 meV left. The size correction (after Kumagai and Oba) uses a static permittivity of 20 to 78 by axis.", "Only its likeliest places were calculated, so a lower one may have been missed. Only the nearest neighbours are listed, so longer bonds may be left out.", "The remaining notes are on the crystal's structure and ground state.", "A measured crystal that otherwise matches it is reported with a distortion to a lower symmetry, which the calculated one lacks.", "r²SCAN binds monovalent Cu in oxides too weakly against divalent Cu and the metal, by about 0.1 eV for each Cu atom in our test against measurement. So it makes Cu₂O unstable against CuO and Cu, though the real one is stable.", "r²SCAN puts Cu's and Ag's filled d levels too high, so such a compound's gap is typically 0.8 to 1.5 eV too narrow, and can close.", "With spin–orbit coupling a gap in r²SCAN is usually too narrow, so it needn't be nearer the real one than the gap without."], "caution": "Some of these results are doubtful; see the notes after them.", "structure": {"cell": {"a": 5.01, "b": 6.052, "c": 6.161, "alpha": 109.45, "beta": 92.08, "gamma": 112.49}, "sites": [["Bi", "1a", 0, 0, 0], ["Cu", "1f", 0.5, 0, 0.5], ["W", "2i", 0.2443, 0.4767, 0.6667], ["O", "2i", 0.003, 0.254, 0.7759], ["O", "2i", 0.032, 0.6899, 0.6623], ["O", "2i", 0.4608, 0.2968, 0.5227], ["O", "2i", 0.4965, 0.7255, 0.9244]], "relaxed_in": "r²SCAN", "starting_structure": "a measured one from the Crystallography Open Database"}, "values": {"host_band_gap_eV": 2.35, "stable_charges": [0, -1, -2], "further_charges_may_be_stable": true, "transition_levels": [{"charges": "0/-1", "above_valence_band_eV": null, "below_conduction_band_eV": null}, {"charges": "-1/-2", "above_valence_band_eV": 0.65, "below_conduction_band_eV": 1.7, "kind": "hole localised at the defect"}], "formation_energy_with_fermi_level_at_valence_band_top_eV": {"0": null, "-1": 2.24, "-2": 2.89}, "formation_energy_with_fermi_level_in_mid_gap_eV": 0.54, "growth_for_these_energies": {"favours_the_defect": "most", "chemical_potentials_from_elements_at_0_K_eV": {"O": -1.54}, "in_equilibrium_with": ["the phases into which the crystal would decompose, in its place", "elemental Cu", "solid CuO from the Materials Project"]}, "unpaired_electrons": {"-1": 1, "-2": 0}, "capture_of_a_carrier": {"charge_before": -1, "captures": "electron", "zero_phonon_line_eV": 1.7, "relaxation_energy_eV": 0.45, "mean_phonon_energy_meV": 54, "huang_rhys_factor": 8.3, "classical_barrier_to_nonradiative_capture_eV": 0.88, "emission_peak_if_radiative_eV": 1.25, "emission_width_at_300_K_eV": 0.41}}, "ground_state": {"method": "r²SCAN", "program": "our DFT code", "energy_above_hull_meV_per_atom": 28, "magnetic_order": "none"}, "notes_on_the_results": {"notes": ["Aligned by the mean electrostatic potential, HSE06's valence-band top lies 0.72 eV below r²SCAN's, and its conduction-band bottom 0.33 eV above r²SCAN's, whose gap is 1.29 eV with the supercell's settings. These values leave out spin–orbit coupling, which narrows the ground state's gap by 0.41 eV. Unless it is said below, a deep level stays put while those edges move, so its depth changes by that edge's shift.", "The formation energies and levels are from single points in our DFT code with r²SCAN, at the same k-point, on the structures that VASP relaxed: the perfect cell's and the defect's at charges of 0, −1 and −2, and also as the trapped hole distorts it. The elements' energies are our DFT code's too, as the chemical potentials are. The structures, the spins, the orbitals that decide which states count, the band masses and the relaxation that follows a capture are VASP's. So are r²SCAN's own gap and band edges above, and the energy by which the perfect crystal traps a carrier, which therefore compares only roughly with the energies here.", "The level (0/−1) isn't given: a further hole may well be held like the one before it, but this method can't show how deeply. At the level (−1/−2) the hole is localised on a single Cu (one with 4 O neighbours). Its energy is taken from the orbital that it empties, in the distorted cell with that orbital filled, since r²SCAN would spread it out, and moves with the valence-band top from r²SCAN to HSE06. It isn't known whether the defect can turn positive.", "At a charge of −2, it has 1 W at 1.82 Å, and 2 O atoms have moved 0.7 to 0.9 Å away from it. At a charge of −1 the defect has the localised hole. 68% of its orbital is on one Cu. The Cu's 4 bonds to O, of 1.90 to 2.39 Å, change by between −0.23 and +0.02 Å.", "At a charge of 0 it or the atoms near it can rearrange, but the best such structure that was found misses being stable by 0.73 eV where it comes nearest: it has 1 O at 1.48 Å, and one O atom has moved 0.8 Å away from it.", "These energies put the crystal 28 meV per atom above its competing phases of other formulas, which is within the functional's error, so it is taken as level with them, which narrows the chemical potentials' range or fixes them. From its element at 0 K, whatever else that would form, it costs 1.54 eV less.", "At a charge of −1 the defect can capture an electron from the conduction-band bottom, which frees 1.70 eV. The atoms then move, by 2.6 amu^½ Å in mass-weighted distance, and give 0.45 eV to phonons, so the emission peaks at 1.25 eV. Of that relaxation, 0.26 eV is the correction for the cell's size, mostly for the ions' polarisation beyond it. The motion and its forces are only those within the cell. By the forces that set off that motion, the phonons' mean energy is 54 meV, and so the Huang–Rhys factor is 8.3. That makes the band 0.36 eV wide at half its height in the cold, and 0.41 eV at 300 K. The two states' parabolas cross 0.88 eV up, which is the classical barrier to capture without light. Any error in HSE06's gap passes into these energies. Stiff modes rule the phonons' mean energy, so the Huang–Rhys factor is a lower bound. The electron is taken from its band's edge, though by this method it first traps itself in this crystal, by 0.27 eV, which would lower the zero-phonon line by as much. In our tests in GaN, this method's emission peaks were 0.15 to 0.9 eV too low.", "These further numbers aren't settled. By r²SCAN's own states, at 0, −1 and −2, without the trapped one, (0/−1) lies 0.17 eV inside the valence band. A carrier in a wide orbital is counted from its band edge there, and moves with it from r²SCAN to HSE06. The energy of so spread a hole depends on the cell. At its one k-point, the perfect crystal's highest filled level lies 0.05 eV below the valence-band top.", "These numbers aren't settled, and are only for information. With the Fermi level at the valence-band top, the formation energy came out at 2.20 eV or less at a charge of 0. A bound isn't a run's energy, but that of the next charge with a weakly bound carrier added.", "O₂ is taken as no richer than at 1000 K and 1 bar, and all else is at 0 K. With the Fermi level less than 0.91 eV below the conduction-band bottom its energy is below zero, so it would form until it had pushed the Fermi level back.", "The remaining notes are on the crystal's structure and ground state.", "The crystal's relaxation began in space group P1 with 12 atoms in the primitive cell, and ended within 0.03 Å of the higher symmetry of space group P-1."]}, "run_times": {"this_property": ["Our DFT code, r²SCAN single point, 6 runs: from 11 s (12 atoms, 64 k-points) to 63 s (61 atoms, 1 k-point, spin-polarised, charged cell) on 4 vCPUs, summing to 3.4 min.", "Our DFT code, r²SCAN single point (12 atoms, 240 k-points): 10 s on 16 vCPUs (AMD EPYC).", "Our DFT code, HSE06 single point with band energies (12 atoms, 120 k-points, bands at 5 k-points): 4.8 min on 16 vCPUs (AMD EPYC).", "Our DFT code, r²SCAN single point with band energies (12 atoms, 120 k-points, bands at 4 k-points): 25 s on 4 vCPUs (AMD EPYC).", "Our DFT code, r²SCAN DFPT Γ-point phonons, permittivity and Born charges with their ground state (12 atoms, 150 k-points, further k-points of its own for the field's response): 81 s on 16 vCPUs (AMD EPYC).", "pydefect, finite-size charge corrections, 14 runs: 2 to 6 s each on 4 vCPUs, summing to 57 s.", "Our DFT code, r²SCAN single point with band energies (12 atoms, 120 k-points, bands at 15 k-points): 33 s on 4 vCPUs (Intel Xeon).", "Its runs, timed or not, include those on the perfect crystal, and any on an element, but not those behind its hull of competing phases."]}}